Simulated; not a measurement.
{"formula": "Ba4Nb2O9", "space_group": "P6_3/m", "property": "spin–orbit splittings at the band edges", "method": {"name": "r²SCAN with spin–orbit coupling", "program": "dft", "known_error": "In our tests on 11 semiconductors with no atom heavier than tellurium, r²SCAN's split-off energies were typically 5% under the measured ones (in Carrier and Wei, arXiv:cond-mat/0403409), while its gaps are usually too narrow, and its spin splittings have had only one test against measurement (Sakano et al., arXiv:1205.3005)."}, "notes": ["The bands, and so the gap, were made self-consistent with spin–orbit coupling, with no atom moved.", "The crystal has an inversion, which with time reversal keeps every level twofold, so no band's spins are split.", "The remaining notes are on the crystal's structure and ground state.", "In a wide-gap oxide of Ti, V, Nb, Ta, Mo or W, the gap in r²SCAN is typically 0 to 15% below the measured edge of absorption, by our tests."], "values": {"r²SCAN_gap_without_the_coupling_eV": 4.12, "r²SCAN_gap_with_the_coupling_eV": 4.12, "valence_top_at": "M", "conduction_bottom_at": "M", "valence_spin_splitting_meV": 0, "valence_spin_splitting_coefficient_α_eV_Å": 0, "conduction_spin_splitting_meV": 0, "conduction_spin_splitting_coefficient_α_eV_Å": 0}, "structure": {"cell": {"a": 6.09, "c": 16.548}, "sites": [["Ba", "2a", 0, 0, 0.25], ["Ba", "2b", 0, 0, 0], ["Ba", "4f", "1/3", "2/3", 0.1352], ["Nb", "4f", "1/3", "2/3", 0.6591], ["O", "6h", 0.4731, 0.0431, 0.25], ["O", "12i", 0.1102, 0.3554, 0.6088]], "relaxed_in": "r²SCAN", "starting_structure": "a calculated one from the Materials Project"}, "ground_state": {"method": "r²SCAN", "program": "dft", "energy_above_hull_meV_per_atom": 0, "magnetic_order": "none"}, "notes_on_the_results": {"notes": ["Without the coupling, neither edge is a threefold level that lies clear of the other bands, so no split-off energy is given."]}, "run_times": {"this_property": ["r²SCAN+SOC single point with band energies (30 atoms, 32 k-points, with a search for the band edges): 21 min on 16 vCPUs (AMD EPYC)."]}}